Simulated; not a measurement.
{"formula": "Mg3HfZr12", "space_group": "P4/mmm", "property": "Bader charges", "method": {"name": "r²SCAN, with Bader's analysis of the density", "program": "our DFT code", "known_error": "In our tests on over 100 crystals, our DFT code's and VASP's mean charges of an element differed by 0.01 e in the median, and by about 0.3 e at most, in perchlorates, where our DFT code's match a calculation with all the electrons."}, "notes": ["Sites are numbered by element in the order of the structure's list, and are given only where an element's atoms differ by 0.05 e or more.", "A Bader charge is not an oxidation state: in a salt it's usually smaller, and in an alloy it also counts how the atoms share the space.", "Our own script averages the atoms' charges, and gives any maximum of the density on a bond between two like atoms of a non-metal or metalloid to those atoms.", "Electrons between the atoms, as in an electride, count as an atom's unless the density has a maximum there.", "The values leave out spin–orbit coupling."], "structure": {"cell": {"a": 4.501, "c": 17.924}, "sites": [["Mg", "1a", 0, 0, 0], ["Mg", "2g", 0, 0, 0.2485], ["Hf", "1b", 0, 0, 0.5], ["Zr", "1c", 0.5, 0.5, 0], ["Zr", "1d", 0.5, 0.5, 0.5], ["Zr", "2h", 0.5, 0.5, 0.2462], ["Zr", "4i", 0, 0.5, 0.1247], ["Zr", "4i", 0, 0.5, 0.3757]], "relaxed_in": "r²SCAN", "starting_structure": "a calculated one from the Alexandria database"}, "values": {"mean_charges_e": {"Mg": 1.41, "Hf": -0.33, "Zr": -0.33}, "charges_of_unlike_sites_e": {"Zr1": -0.45, "Zr2": 0.38, "Zr3": -0.62, "Zr4": -0.48, "Zr5": -0.17}, "mean_basin_volumes_Å3": {"Mg": 6.8, "Hf": 25.0, "Zr": 26.5}}, "ground_state": {"method": "r²SCAN", "program": "our DFT code", "energy_above_hull_meV_per_atom": 57, "magnetic_order": "none"}, "run_times": {"this_property": ["Our DFT code, r²SCAN single point with Bader charges (16 atoms, 576 k-points): 33 s on 16 vCPUs (AMD EPYC)."]}}